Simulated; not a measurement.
{"formula": "Sr4Ir6O19", "space_group": "I23", "property": "surface energy and work function", "of": {"face": "(1 1 1)", "terminations": ["O, with SrO3 at 0.25 Å beneath it as cut", "3 O, with 6 O at 0.44 Å beneath it as cut"]}, "method": {"name": "r²SCAN on a slab", "program": "dft", "known_error": "In our r²SCAN tests on four faces of Fe and Ni, work functions were 0.25 to 1.0 eV too low, and Fe's mean surface energy matched measurement; other magnets' are untested."}, "notes": ["The slab was started in the crystal's magnetic order, and no other was tried at the face.", "The surface stress is rough: in our test on one face of a metal, it went from 0.8 to 1.9 N/m with the mesh and the thickness.", "The moments are sizes, for each element's outermost atoms, however deep those lie. Each is within a sphere whose radius is about 0.4 of its atom's shortest bond, so a change in that bond at the face changes the value by that alone.", "The cut breaks 8.7 Sr–O (2.39 to 2.76 Å) and 8.1 Ir–O (1.93 to 1.98 Å) bonds per nm², for the two new faces together.", "The slab's two sides differ, so its energy and stress are their means, and any pair of numbers is in the order of the terminations.", "The slab is bare and stoichiometric. A learned potential (PET-OMat) chose its cut and starting positions, from which r²SCAN relaxed it, with its middle held. A reconstruction may have been missed, and no other thickness was tried.", "The values leave out spin–orbit coupling.", "The remaining notes are on the crystal's structure and ground state.", "Without a U, r²SCAN can turn an insulating oxide or halide with moments into a metal.", "The magnetic orders were compared without spin–orbit coupling, which is strong on Ir, and can change which is lowest.", "r²SCAN can give a metal moments that are too large, or that the real one lacks, and can choose the wrong order."], "caution": "Some of these results are doubtful; see the notes after them.", "values": {"mean_surface_energy_J_per_m2": 1.24, "work_function_eV": [4.79, 5.68], "mean_tensile_surface_stress_averaged_over_directions_N_per_m": 0.4, "outer_atoms_move_out_from_slab_middle_A": [{"O": -0.28}, {"O": -0.1}], "moment_within_spheres_of_topmost_atoms_μB": [{"Ir": 0.56}, {"Ir": 0.21}], "their_moment_within_spheres_in_the_crystal_μB": [{"Ir": 0.51}, {"Ir": 0.51}]}, "structure": {"cell": {"a": 9.273}, "sites": [["Sr", "8c", 0.1488, 0.1488, 0.1488], ["Ir", "12e", 0.1613, 0.5, 0], ["O", "2a", 0, 0, 0], ["O", "12d", 0.3595, 0, 0], ["O", "24f", -0.0039, 0.2918, 0.3397]], "relaxed_in": "r²SCAN", "starting_structure": "a calculated one from the Alexandria database", "slab": {"atoms": 116, "thickness_A": 10.7, "surface_cell": {"a": 13.11, "b": 13.11, "gamma": 60.0}}}, "ground_state": {"method": "r²SCAN", "program": "dft", "energy_above_hull_meV_per_atom": 0, "magnetic_order": "antiferromagnetic"}, "notes_on_the_results": {"notes": ["Relaxing moves O atoms by up to 1.5 Å, so the values are of a face that has rearranged, and may no longer end as it was cut.", "The remaining notes are on the crystal's structure and ground state.", "Spin–orbit coupling takes the ground state's density of states at the Fermi level from 0.20 to 0.41 per eV per atom.", "By the formula's charges, its Ir has four 5d electrons, and in an octahedron spin–orbit coupling usually leaves such an ion with no moment (J = 0). So the real crystal may well have no moments on Ir, and no order of them. In our tests K₂OsBr₆ and Ba₂YIrO₆ kept their moments even with the coupling, though both are really non-magnetic (Warzanowski et al., doi:10.1103/PhysRevB.108.125120, 2023; and Hammerath et al., arXiv:1707.06027, 2017)."]}, "run_times": {"this_property": ["The learned potential PET-OMat, first guess at the structure, which DFT may not use (58 atoms): 13 s on 4 vCPUs (Intel Xeon).", "The learned potential PET-OMat, screening and relaxations of candidate slabs, 6 runs: from 8 s (at most 96 atoms) to 6.1 min (at most 158 atoms, 1 face) on 16 vCPUs, summing to 14 min.", "r²SCAN relaxation in a fixed cell, 5 runs (116 atoms, spin-polarised, cell with vacuum): from 6.3 min (9 k-points, 9 steps) to 26 min (12 k-points, 17 steps) on 16 vCPUs (AMD EPYC), summing to 68 min.", "r²SCAN single point, 8 runs (spin-polarised): from 3.4 min (58 atoms, 252 k-points) to 21 min (116 atoms, 30 k-points, cell with vacuum) on 16 vCPUs (AMD EPYC), summing to 78 min.", "Together these used 43 vCPU-hours.", "These runs were for 5 cuts of its faces together."]}}